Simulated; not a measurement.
{"formula": "CePtAl2", "space_group": "Cmcm", "property": "relaxed structure and formation energy", "method": {"name": "r²SCAN", "program": "dft", "known_error": "On alloys and other crystals with few anions or none in our tests, it missed measured formation enthalpies by 0.05 eV per atom and volumes by 1.5% on average."}, "notes": ["A learned potential took the relaxation's first steps, and DFT finished it. No distortion of lower symmetry was looked for, except any that an order of spins or orbitals brings, so the crystal may be unstable against one.", "The values with spin–orbit coupling rest on a further run, with no atom moved and the spins started along c. All the others leave it out.", "The hull is built from a list of measured and predicted phases of these elements, in the same method. Most of those were relaxed by a learned potential and then loosely by DFT, which in a few left the potential's cell as it was.", "In our tests the cohesive energies of 22 transition metals missed by 0.4 eV per atom on average, and a compound carries its elements' errors in proportion.", "The states at the Fermi level are averaged over about 0.1 eV.", "The formation energy is relative to fcc Ce, fcc Pt and fcc Al.", "Our list of phases has no other structure of this formula, so none was compared.", "r²SCAN leaves the 4f electron of trivalent Ce at the Fermi level, which can make an insulator a metal. A partly filled 4f shell has several states in r²SCAN, and a calculation can end in one that is up to 0.1 eV per atom above the lowest.", "r²SCAN can give a metal moments that are too large, or that the real one lacks, and can choose the wrong order.", "The moment on Ce is the spin alone, without the orbital moment, which opposes the spin and is usually larger."], "caution": "Some of these results are doubtful; see the notes after them.", "structure": {"cell": {"a": 4.223, "b": 11.124, "c": 7.067}, "sites": [["Ce", "4c", 0, 0.0572, 0.25], ["Pt", "4c", 0, 0.7824, 0.25], ["Al", "8f", 0, 0.3348, 0.0577]], "relaxed_in": "r²SCAN", "before_relaxation": {"source": "a calculated one from the Materials Project", "space_group": "Cmcm", "cell": {"a": 4.275, "b": 10.637, "c": 7.04}, "sites": [["Ce", "4c", 0, 0.0657, 0.25], ["Pt", "4c", 0, 0.7856, 0.25], ["Al", "8f", 0, 0.348, 0.0552]]}}, "values": {"formation_energy_eV_per_atom": -0.975, "energy_above_hull_meV_per_atom": 0, "cohesive_energy_eV_per_atom": 5.18, "band_gap_eV": 0.0, "states_at_fermi_level_per_eV_per_atom": 0.59, "unenhanced_sommerfeld_coefficient_mJ_per_K2_per_mol_of_atoms": 1.39, "density_g_per_cm3": 7.79, "volume_Å3_per_atom": 20.75, "magnetic_order": "antiferromagnetic", "kind_of_order_is_decided_in_this_method": false, "net_moment_μB_per_formula_unit": 0.0, "formation_energy_with_spin_orbit_eV_per_atom": -0.973, "band_gap_with_spin_orbit_eV": 0.0, "states_at_fermi_level_with_spin_orbit_per_eV_per_atom": 0.67, "dimensions_of_bonding": 3, "is_polar": false, "nearest_neighbours_Å": {"Pt–Al": 2.54, "Ce–Pt": 3.06}, "neighbours": {"Ce": "3 Pt (1 at 3.06 and 2 at 3.28 Å), 10 Al (4 at 3.26, 2 at 3.37 and 4 at 3.53 Å) and 2 Ce at 3.76 Å", "Pt": "6 Al (2 at 2.54 and 4 at 2.58 Å) and 3 Ce (1 at 3.06 and 2 at 3.28 Å)", "Al": "3 Pt (1 at 2.54 and 2 at 2.58 Å), 3 Al (1 at 2.72 and 2 at 2.95 Å) and 5 Ce (2 at 3.26, 1 at 3.37 and 2 at 3.53 Å)"}, "lowest_mixture_of_other_formulas": [{"formula": "Ce4Pt9Al24", "space_group": "P-1", "share_of_atoms": 0.37, "formation_energy_eV_per_atom": -0.966, "structure_is_by_analogy": true}, {"formula": "CePtAl", "space_group": "Pnma", "share_of_atoms": 0.33, "formation_energy_eV_per_atom": -1.113, "structure_is_from": "the Materials Project"}, {"formula": "Ce2PtAl3", "space_group": "P6_3/mmc", "share_of_atoms": 0.3, "formation_energy_eV_per_atom": -0.833, "structure_is_from": "Alexandria"}], "energy_above_that_mixture_meV_per_atom": -1}, "notes_on_the_results": {"notes": ["The relaxed crystal is itself among the listed phases, one from the Materials Project, and the Materials Project or the COD lists a sample in its space group.", "The magnetic order is undecided, since the lowest states are too close to rank with confidence."]}, "run_times": {"relaxation_and_ground_state": ["r²SCAN single point, 6 runs (8 atoms): from 30 s (300 k-points, light settings) to 3.8 min (300 k-points, spin-polarised, light settings) on 4 vCPUs (AMD EPYC), summing to 10 min.", "r²SCAN single point, 10 runs (spin-polarised): from 43 s (16 atoms, 144 k-points, light settings) to 4.5 min (16 atoms, 288 k-points) on 16 vCPUs (AMD EPYC), summing to 14 min.", "r²SCAN relaxation, 4 runs (spin-polarised): from 51 s (8 atoms, 240 k-points, 5 steps) to 7.0 min (16 atoms, 288 k-points, 4 steps) on 16 vCPUs (AMD EPYC), summing to 11 min.", "r²SCAN single point with band energies (16 atoms, 288 k-points, bands at 228 k-points, spin-polarised): 5.5 min on 16 vCPUs (AMD EPYC).", "r²SCAN single point with density of states (16 atoms, 60 k-points, 480-point k-mesh for the density of states, spin-polarised): 98 s on 16 vCPUs (AMD EPYC).", "r²SCAN+SOC single point with density of states (16 atoms, 60 k-points, 480-point k-mesh for the density of states): 9.7 min on 16 vCPUs (AMD EPYC).", "Together these used 12 vCPU-hours."]}}